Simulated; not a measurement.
{"formula": "TiWCr", "space_group": "I4mm", "property": "Bader charges", "method": {"name": "r²SCAN, with Bader's analysis of the density", "program": "our DFT code", "known_error": "In our tests on over 100 crystals, our DFT code's and VASP's mean charges of an element differed by 0.01 e in the median, and by about 0.3 e at most, in perchlorates, where our DFT code's match a calculation with all the electrons."}, "notes": ["A Bader charge is not an oxidation state: in a salt it's usually smaller, and in an alloy it also counts how the atoms share the space.", "Our own script averages the atoms' charges, and gives any maximum of the density on a bond between two like atoms of a non-metal or metalloid to those atoms.", "Electrons between the atoms, as in an electride, count as an atom's unless the density has a maximum there.", "The values leave out spin–orbit coupling.", "The remaining notes are on the crystal's structure and ground state.", "r²SCAN puts the magnetic metals Cr, Fe and Co too low in energy beside many of their compounds, so one that has been made can seem unstable, most of all where that element is among its competing phases."], "caution": "The crystal's structure or ground state is in some doubt; see the notes after the results.", "structure": {"cell": {"a": 3.042, "c": 9.393}, "sites": [["Ti", "2a", 0, 0, 0], ["W", "2a", 0, 0, 0.3141], ["Cr", "2a", 0, 0, 0.6682]], "relaxed_in": "r²SCAN", "starting_structure": "a calculated one from the Alexandria database"}, "values": {"mean_charges_e": {"Ti": 1.13, "W": -0.91, "Cr": -0.22}, "mean_basin_volumes_Å3": {"Ti": 10.3, "W": 19.9, "Cr": 13.3}}, "ground_state": {"method": "r²SCAN", "program": "our DFT code", "energy_above_hull_meV_per_atom": 122, "magnetic_order": "ferromagnetic", "kind_of_order_is_decided_in_this_method": false}, "notes_on_the_results": {"notes": ["The remaining notes are on the crystal's structure and ground state.", "The magnetic order is undecided, since the lowest states are too close to rank with confidence. DFT often gives a metal weak moments that the real one lacks, so this one's may not be real."]}, "run_times": {"this_property": ["Our DFT code, r²SCAN single point with Bader charges (3 atoms, 6,400 k-points, spin-polarised): 2.7 min on 4 vCPUs (Intel Xeon)."]}}